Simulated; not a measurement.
{"formula": "SmNiSb2", "space_group": "P4/nmm", "property": "Mössbauer parameters", "of": {"nucleus": "121Sb"}, "method": {"name": "r²SCAN", "program": "our DFT code", "known_error": "In our tests its isomer shifts missed 16 measured ones by 0.5 mm/s on average, and its quadrupole couplings missed 83 measured ones of various elements, three of them Sb's, by 10% in the median."}, "notes": ["The parameters are for atoms at rest. Velocities are for the γ ray of 37.13 keV. The coupling is eQVzz, for the ground level's tabulated quadrupole moment Q of −543 mb (Stone, IAEA, INDC(NDS)-0833, 2021). A site's number counts its element's sites in the structure's order.", "The isomer shift is against InSb, from the density at the nucleus by a straight line that is fitted to the measured shifts of 16 sites. In our tests that line put InSb itself at +0.47 mm/s, and not at zero. How well it ranks similar crystals hasn't been tested. Any hyperfine field from the 4f moments of Sm is left out.", "Spin–orbit coupling is left out, which can move the gradients at and beside Sb. In our tests it moved some heavy elements' by next to nothing, and Bi's in Bi₂Se₃ by over half.", "The remaining notes are on the crystal's structure and ground state.", "Sm is calculated as trivalent, with its 4f electrons held in the core, so their moment and levels are left out. Its PAW file is pslibrary's, regenerated with an added f projector that was set by agreement with VASP.", "The ground state's values with spin–orbit coupling are our DFT code's without it, plus the changes that VASP finds in r²SCAN, since our DFT code can't add it with our PAW files that hold 4f electrons in the core."], "structure": {"origin_choice": 2, "cell": {"a": 4.363, "c": 9.65}, "sites": [["Sm", "2c", 0.25, 0.25, 0.2415], ["Ni", "2a", 0.75, 0.25, 0], ["Sb", "2b", 0.75, 0.25, 0.5], ["Sb", "2c", 0.25, 0.25, 0.8675]], "relaxed_in": "r²SCAN", "starting_structure": "a calculated one from the Materials Project"}, "values": {"sites": {"Sb1": {"isomer_shift_mm_per_s": -1.18, "quadrupole_coupling_mm_per_s": 15.57, "Vzz_1e21_V_per_m2": -35.5, "asymmetry": 0, "Vzz_axis": "along c"}, "Sb2": {"isomer_shift_mm_per_s": 1.64, "quadrupole_coupling_mm_per_s": -2.06, "Vzz_1e21_V_per_m2": 4.69, "asymmetry": 0, "Vzz_axis": "along c"}}, "mean_isomer_shift_mm_per_s": 0.23}, "ground_state": {"method": "r²SCAN", "program": "our DFT code", "energy_above_hull_meV_per_atom": 48, "magnetic_order_without_4f_moments": "none"}, "notes_on_the_results": {"notes": ["By Löwdin's projections, Sb1's valence shell holds 1.68 s and 3.41 p electrons, of which the p orbital along the axis of Vzz holds 1.39 electrons, and the two across it 1.01 each on average; Sb2's valence shell holds 1.56 s and 3.76 p electrons, of which the p orbital along the axis of Vzz holds 1.24 electrons, and the two across it 1.26 each on average. These counts move charge from anions to cations, so they compare only between sites with like neighbours, and to about 0.03 electron. In our tests such counts followed large changes of a gradient, but not always those of about 10%. In a few test crystals an s electron was worth about −19 mm/s of shift, and a p electron +1."]}, "run_times": {"this_property": ["Our DFT code, r²SCAN single point with electric field gradients (8 atoms, 2,028 k-points): 16 s on 16 vCPUs (AMD EPYC).", "Our DFT code, r²SCAN single point with electric field gradients (8 atoms, 1,024 k-points): 36 s on 4 vCPUs (AMD EPYC).", "Our DFT code, r²SCAN single point (8 atoms, 486 k-points): 25 s on 4 vCPUs (AMD EPYC).", "Together these used 8.3 vCPU-minutes."]}}